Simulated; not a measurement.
{"formula": "BaMg2PtAg", "space_group": "I4mm", "property": "optical response and colour of a metal", "method": {"name": "r²SCAN", "program": "dft", "known_error": "In our tests on 21 metals, its reflectance near 633 nm missed the measured one by 4 percentage points in the median, but by 19 to 28 in copper, TiN and AuAl₂, and in an earlier test by 38 in VN."}, "notes": ["The spectrum is that of independent particles, without local fields or spin–orbit coupling. The free electrons' damping isn't calculated, but taken as 0.1 eV. The transitions between bands are smeared by 0.1 eV, and their lifetimes, which would smooth peaks and dips, are left out.", "A reflectance is a flat surface's at normal incidence, and the colour is that of its mirror reflection in daylight. They and ε are means over polarisations. The film is free-standing and has that mean ε, and the sunlight is AM1.5G. The sphere is far smaller than the wavelength, and a value for a range is a mean over photon energy.", "r²SCAN puts the filled d bands of Ag too high, so any transitions from them begin too low, in a true metal by some tenths of an eV.", "The lowest plasmon is taken as the first energy at which ε₁ rises through zero with an ε₂ under 2, or under 5 if that zero is sharp. The strongest peak of energy loss can lie far higher."], "values": {"unscreened_plasma_energy_of_free_electrons_eV": 4.57, "least_unscreened_plasma_energy_over_polarisations_eV": 4.45, "polarisation_of_plasmon_and_onset": "none, as they are those of the mean ε", "lowest_plasmon_eV": 7.6, "interband_onset_eV": null, "reflectance_percent": {"450 nm": 53, "550 nm": 65, "633 nm": 70, "650 nm": 71}, "permittivity_at_633_nm": {"ε1": -11, "ε2": 9.3}, "interband_ε2": {"0.5 eV": 45, "0.75 eV": 48, "1 eV": 53, "1.25 eV": 30, "1.5 eV": 17, "2 eV": 8.8, "3 eV": 5.7, "5 eV": 2.8}, "plasmonic_quality_−ε1/ε2_at_633_nm": 1.2, "colour_CIELAB": {"L*": 84, "a*": 0, "b*": 10, "C*": 10}, "sunlight_absorbed_by_an_opaque_piece_percent": 31, "daylight_through_a_10_nm_film_percent": 42, "width_of_hyperbolic_range_eV": 0.0, "absorption_of_a_small_sphere_in_water_um2_per_um3": {"400 to 700 nm": 32, "700 to 1350 nm": 4.4}, "mean_interband_ε2_from_800_to_2500_nm": 39}, "structure": {"cell": {"a": 4.459, "c": 12.334}, "sites": [["Ba", "2a", 0, 0, 0], ["Mg", "4b", 0, 0.5, 0.2365], ["Pt", "2a", 0, 0, 0.6146], ["Ag", "2a", 0, 0, 0.3843]], "relaxed_in": "r²SCAN", "starting_structure": "a calculated one from the Open Quantum Materials Database"}, "ground_state": {"method": "r²SCAN", "program": "dft", "energy_above_hull_meV_per_atom": 45, "magnetic_order": "none"}, "notes_on_the_results": {"notes": ["The free electrons' plasma energy is 4.57 eV (4.4 across c and 4.8 along c). With the transitions between bands, the lowest plasmon lies at 7.60 eV, where the mean ε₁ rises through zero and ε₂, with the free electrons' part, is 1.6. By axis, the lowest plasmons are: 7.59 eV across c and 7.64 eV (a zero at 0.69 eV is too damped) along c.", "Up to 8 eV, the mean ε₂ of the transitions between bands has a local peak of 54 at 0.9 eV. It is already over 1 at 0.3 eV, the lowest energy that is looked at, so no onset is given. A clear window, in which it stays under 1 just above the plasmon, is looked for only where the plasmon lies under 5 eV.", "At 633 nm, by axis, ε is −7.9 + 11i across c and −17 + 6.7i along c. Depending on the polarisation, it reflects 63% across c and 84% along c, a contrast of 22 points by the unrounded values.", "Between 0.5 and 5 eV, a small sphere of it in water absorbs with its most prominent peak at 4.84 eV, where its cross-section for each volume is 132 μm² per μm³ and ε is −2.1 + 2.2i for the polarisation that absorbs most. The sphere's plasmon needs ε₁ near −3.5 and a small ε₂.", "From 7.73 eV to 7.95 eV, ε₁ is negative for one polarisation and positive for another, and that is the widest of several such stretches. But to count as hyperbolic it has to be larger in size than ε₂ in both, and no such range is 0.05 eV wide. Within that stretch it comes nearest at 7.92 eV, where ε is 0.04 + 1.7i across c and −0.04 + 1.5i along c."]}, "run_times": {"this_property": ["r²SCAN single point with independent-particle optics (5 atoms, 512 k-points, 81 bands, k·p interpolation between the k-points): 61 s on 4 vCPUs (AMD EPYC)."]}}